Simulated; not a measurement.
{"formula": "CaCu2O2", "space_group": "I4_1/amd", "property": "relaxed structure and formation energy", "method": {"name": "r²SCAN", "program": "dft", "known_error": "On oxides and halides in our tests, it missed measured formation enthalpies by 0.07 eV per atom and volumes by 1% on average. Its competing phases and elements may have used one too. Put on one zero, their energies agreed within 0.13 meV per atom in nine of ten, but about one magnetic run in fifty ended in another state."}, "notes": ["The hull is built from a list of measured and predicted phases of these elements, in the same method. Most of those were relaxed by a learned potential and then loosely by DFT, which in a few left the potential's cell as it was.", "In our tests the cohesive energies of 22 transition metals missed by 0.4 eV per atom on average, and a compound carries its elements' errors in proportion.", "The formation energy is relative to fcc Ca, fcc Cu and O₂ molecules.", "Our list of phases has no other structure of this formula, so none was compared.", "The relaxed crystal is itself among the listed phases, one from the Materials Project.", "r²SCAN binds monovalent Cu in oxides too weakly against divalent Cu and the metal, by about 0.1 eV for each Cu atom in our test against measurement. So it makes Cu₂O unstable against CuO and Cu, though the real one is stable.", "r²SCAN puts Cu's and Ag's filled d levels too high, so such a compound's gap is typically 0.8 to 1.5 eV too narrow, and can close."], "caution": "Some of these results are doubtful; see the notes after them.", "values": {"formation_energy_eV_per_atom": -1.539, "energy_above_hull_meV_per_atom": 71, "cohesive_energy_eV_per_atom": 4.65, "band_gap_eV": 1.7, "gap_is_direct": true, "least_direct_gap_eV": 1.7, "density_g_per_cm3": 5.07, "volume_Å3_per_atom": 13.06, "magnetic_order": "none", "dimensions_of_bonding": 3, "is_polar": false, "nearest_neighbours_Å": {"Cu–O": 1.84, "Ca–O": 2.27}, "neighbours": {"Ca": "6 O (2 at 2.27 and 4 at 2.63 Å, the nearest two 180° apart) [CaO₆ octahedron, uneven bonds]", "Cu": "2 O at 1.84 Å (180° apart) and 2 Cu at 2.62 Å", "O": "2 Cu at 1.84 Å (91° apart) and 3 Ca (1 at 2.27 and 2 at 2.63 Å)"}, "shortest_distances_of_other_pairs_Å": {"Ca–Cu": 3.16, "Ca–Ca": 3.54}, "lowest_mixture_of_other_formulas": [{"formula": "Ca2CuO3", "space_group": "Immm", "share_of_atoms": 0.48, "formation_energy_eV_per_atom": -2.418, "structure_is_from": "the Materials Project"}, {"formula": "CaCu3O4", "space_group": "Pm-3n", "share_of_atoms": 0.32, "formation_energy_eV_per_atom": -1.402, "structure_is_from": "the Materials Project"}, {"formula": "Cu", "share_of_atoms": 0.2}], "energy_above_that_mixture_meV_per_atom": 71}, "structure": {"origin_choice": 2, "cell": {"a": 5.247, "c": 9.484}, "sites": [["Ca", "4a", 0, 0.75, 0.125], ["Cu", "8d", 0, 0, 0.5], ["O", "8e", 0, 0.25, 0.1141]], "relaxed_in": "r²SCAN", "before_relaxation": {"source": "a calculated one from the Materials Project", "space_group": "I4_1/amd", "origin_choice": 2, "cell": {"a": 5.334, "c": 9.483}, "sites": [["Ca", "4a", 0, 0.75, 0.125], ["Cu", "8d", 0, 0, 0.5], ["O", "8e", 0, 0.25, 0.1139]]}}, "notes_on_the_results": {"notes": ["A learned potential took the relaxation's first steps, and DFT finished it. Its relaxation looked for no distortion of lower symmetry, except any that an order of spins or orbitals brings. A separate calculation of its harmonic phonons, in the same method, gave an imaginary mode. That may mean that the crystal would distort at 0 K. These values are for the structure as given.", "Through its 6 O, Ca shares edges with 4 Ca, and corners with 4 Ca (Ca–O–Ca 175°). That count leaves out Cu.", "No moments survive from a start with parallel spins.", "The band gap is direct, at Γ."]}, "run_times": {"relaxation_and_ground_state": ["The learned potential PET-MAD, first guess at the structure, which DFT may not use (10 atoms): 14 s on 4 vCPUs (AMD EPYC).", "r²SCAN single point, 2 runs (10 atoms): 8 s (75 k-points, spin-polarised) and 10 s (288 k-points) on 4 vCPUs (AMD EPYC).", "r²SCAN relaxation (10 atoms, 75 k-points, 6 steps): 10 s on 4 vCPUs (AMD EPYC).", "r²SCAN single point with band energies, 2 runs (10 atoms, 75 k-points): 3 s (bands at 3 k-points) and 10 s (bands at 61 k-points) on 4 vCPUs (AMD EPYC).", "Together these used 3.7 vCPU-minutes."]}}